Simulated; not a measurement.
{"film": "Al3Ti", "face": "Al₃Ti(110)", "precursor": "TiI4", "co_reactants": ["Al(CH3CH(CH2)CH3)3"], "abbreviations": {"CH3CH(CH2)CH3": "isobutyl, C4H9"}, "about": "A calculated cycle of thermal atomic layer deposition (ALD), in growth on one face of the film itself, so it says nothing of nucleation on another material. Its values are calculated, and use a measurement only where they say so. The precursor and the process may never have been tried, and volatility wasn't calculated. * marks an adsorbed species, (g) a gas and (s) a solid. Formulas show which atoms are joined, and no multiple bonds.", "caveat": "In rev-vdW-DF2's tests of this slab with Cl, CO and an adatom, a finer k-mesh than the energies' moved an energy of adsorption by up to 0.03 eV (1.9%), a wider cell (where the site was the same) by 0.007 eV (0.5%), and more held layers by 0.07 eV (4.5%), where the percentages are of those energies' mean size.", "series": ["Thermal ALD on Al₃Ti(110) with Al(CH3CH(CH2)CH3)3, in which the metal's precursor changes", "Thermal ALD on Al₃Ti(110) from TiI4, in which the co-reactant changes", "Thermal ALD from TiI4 and Al(CH3CH(CH2)CH3)3, in which the film or its face changes"], "conditions": "TiI4 at 10 Pa for 2 s, then Al(CH3CH(CH2)CH3)3 at 100 Pa for 10 s, each followed by 5 s in vacuum.", "method": {"slab": "The slab was cut from the crystal at rev-vdW-DF2's lattice (a = 3.833, c = 8.610 Å), and is 8.1 Å thick, with its lowest 57% of atoms held and Al outermost. In rev-vdW-DF2 it had the lowest surface energy of 23 endings of 9 low-index faces that aren't polar, each in its smallest cell, at chemical potentials midway between those of the film's equilibria with its two neighbouring solids.", "dft": "Plane-wave PAW DFT in our DFT code. Each adsorbed fragment and each step was calculated alone on a slab about 11 to 14 Å wide. Learned potentials proposed poses and paths, and rev-vdW-DF2 gave the structures and the adsorbates' harmonic vibrations. r²SCAN+rVV10, optB88-vdW and RPBE are single points on those. optB88-vdW is close kin to rev-vdW-DF2, so their agreement shows little. RPBE has no dispersion, and can leave a molecule unbound on those structures, which acts as a false barrier to its landing, so its kinetics means little for bulky precursors.", "network": "The steps were listed by rule: the loss of each ligand, the scissions of small fragments, chosen transfers of H and of ligands, and the ways to volatile products. A step outside that list may be faster. A metal complex or silane that any of our cycles doses is taken only in the pose in which it lands, even where a step makes it on the face. Some have a form that is lower by 0.2 to about 2 eV, so such a step can be far too slow. A larger ligand breaks down only by the one or two routes that a rough search with the learned potential PET-MAD found easiest, and takes H in one order. That choice matters: for one Ru precursor, adding other cycles' carbon fragments cut the growth 7 to 600 times, and the precursor's own deposition thousands of times. The co-reactant by itself runs on all this cycle's steps, which depend on the precursor's ligands, so its own deposit, and whether growth counts as self-limited, can differ greatly between cycles on one face.", "rates": "Harmonic transition-state theory, on the adsorbates' own modes less a saddle's lowest, with those under 50 cm⁻¹ raised to that, and ideal gases with their full entropy. There's no tunnelling, and equivalent paths count once. Diffusion and a molecule's landing in its adsorbed state are assumed to have no barrier. An atom joins or leaves a solid, with no barrier, as a bare adatom. On a flat face a lone one usually lies well above the solid, so the last ligand may leave more easily at a real step or island. A metal atom can also do so with one of the face's O, as at a kink, and in a further run with one halogen. Either can give etching, which may or may not be real. Where DFT's layers of a compound film's own elements, or of Al or Zn, gather into islands, atoms also pass straight between those and the solids, which can speed etching as well as growth, though a step's values are a lone adatom's. Other atoms first have to leave theirs.", "simulation": "Our own mean-field rate equations, with 15 sites a nm² and nothing fitted to measurements, ran from the clean face for up to 100 cycles. Residues can go on building up for thousands, so even a growth that isn't marked as still changing may later fall, or stop. By-products never return, one with a metal, Si or B but no C or H leaves no faster than its vapour pressure in that functional allows (where it isn't also a reactant, and the calculated solids and 100 Pa of O2 can make it up; RPBE's is often many powers of ten above the others', and can give false etching), and the face keeps its structure. In a cycle, residues stay on top and block the face, and a solid that their chemical potentials favour is only noted. The precursor was also run by itself, on the steps that all its cycles on this face share, and once more with its metal's carbides, nitrides, oxides and phosphides free to grow and one atomic layer of the film within reach. Any carbon of its own can also become graphite, with no barrier, in a third such run, and in no other. In those three its own O, and its N except on a nitride, are crowded as its other fragments are. No other solid has a surface of its own, so the model can miss the growth of an oxide that ends a real window. The cycles ended sooner only where they repeated exactly, or were very slow to integrate. Any others are marked as still changing if their deposit varied by over 5% plus 0.005 atoms a nm² in the last 30, unless they swing. A swing's mean can depend on the time steps. The metal and each calculated compound of the film's two elements can grow, with no barrier to nucleation or to mixing, though a bare metal atom reaches a compound only through its pure solid, and one atomic layer of the earlier film can react in each cycle, or in the whole of a reactant's run by itself. Many windows rest on that depth. Bare foreign adatoms that are under 1e-20 a site name no solid, unless the face also holds islands of them, or bare carbon chains. A gas whose solids weren't calculated is assumed to have another halide's vapour pressure: TiI3 takes TiBr3's. In rev-vdW-DF2 at 300 °C, 37 pairs of one metal's like chlorides, bromides and iodides, of which at least one was under 100 Pa, differed by a mean 0.8 powers of ten (6% of the free energy of vaporisation), and Mo's and Rh's fluorides by up to 4.", "crowding": "A fragment's binding weakens as in DFT's layers of it, or of one with the same two or more atoms other than H, and steeply beyond the densest, which a small cell can make too sharp for a large ligand. Any other, and NH3, is raised by the layer's spreading pressure times its van der Waals footprint, and if it's volatile by at most its binding. Any attraction in DFT's layers is left out, unless single atoms gather into islands. A gas with a calculated vapour pressure counts as volatile above 1e-4 Pa, a sharp switch that can itself start or stop the growth. Only this cycle's own layers lend their curves, so another cycle on this face may crowd the same fragment differently. A molecule that may lie on top of the layer takes almost no room, so one that evaporates slowly can pile up past a layer. A metal complex's saddle is raised as its reactants are, and any other by the mean of its two sides. There are no hydrogen bonds between unlike species, so NH3 and H2O are hindered too much. In 5678 of our rev-vdW-DF2 calculations of a fragment or a saddle in a layer of another, made after this rule was chosen, the mean rise was 0.52 eV, and 0.80 eV by this rule, whose mean error was 0.50 eV (77% of the rises' mean size). 40% of those layers were of O, CO, Cl or F, and 75% on pure metals. A full layer can jam, since a step's products need their whole size in it, which can give a false lack of growth. Growth can be very sensitive to those sizes: making one residue 7% smaller cut one cycle's a hundredfold, and giving fragments that differ only in H their own sizes, in place of one, moved some onsets by over 200 K, in several functionals alike. The model also assumes that H crowds only H, that bare metal atoms crowd only each other, that a co-reactant's own O, N, halogen, Si, B, Al or Zn species crowd only each other (but for O beside a halide or oxide precursor), and that all the rest crowd each other. In DFT's layers those groups do crowd each other. The assumption stands in for a real layer's defects and for reactions on top of it, so the groups' amounts can add up to more than a real face holds. One further run has a single group. Where a layer was calculated in two cells, and its lone fragment binds more strongly in the wider one than in the narrower, that gain is left out, as is any smaller repulsion."}, "checks_against_measurements": ["This model missed our pass mark against published processes (70% of each outcome right, and temperatures within 50 K, better than guessing their median and 75% in order). So did an earlier version, whose cases guided its changes. It ran at its own doses, on flat faces, and is fitted to no case, but wasn't built blind to any. Growth counted, self-limited or not, at any temperature that the paper tried, unless one foreign solid stayed favoured. The figures are rev-vdW-DF2's. Its new cases are too few for a pass. Of 6 processes that grew the metal, it grew it in 3, but all of those are just old cases with one more dose. In 6 that grew an oxide or a nitride, it grew no metal, but nothing else either. For 7 precursors, its temperatures of decomposition were a mean 219 K from the published ones (42% of the absolute temperature; +162 K with its sign), or 120 K (23%; +40 K) if their carbon can become graphite, against 85 K for guessing their median. Many of the published ones are only upper bounds, and one is disputed. On the old cases, which are no test of the changes, it grew the metal in 19 of the 24 that did (RPBE in 4, and rev-vdW-DF2 in 2 if every adsorbate crowds every other), and wrongly in 3 of the 11 that didn't. It was off by 78 K (16%; +58 K) in 18 lowest reported temperatures of growth, against 47 K for guessing, and by 267 K (50%; +255 K) in 8 of decomposition, or 126 K (24%; +37 K) with graphite, against 86 K. Temperatures outside 50 to 650 °C count as those ends, and without graphite 9 of the 15 precursors didn't decompose below 650 °C. Most of the processes that grew the metal burn the ligands of Ru, Rh or Ir, and none confirms the model's growth from a chloride, or of a silicide or an aluminide.", "Against the tabulated enthalpies of 26 whole reactions of 12 precursors (halides, carbonyls and RuO₄), for each molecule of precursor, the mean absolute error was 1.57 eV (47% of the mean size) in rev-vdW-DF2, 1.59 (47%) in r²SCAN+rVV10, 1.94 (57%) in optB88-vdW and 1.76 (52%) in RPBE. Every one was too far uphill in every method, so the methods' spread doesn't show this error. VASP repeated three of them in all but RPBE, and was a further 0.05 to 0.36 eV uphill (2% to 13% of the error). In rev-vdW-DF2, 93 differences between them of over 0.3 eV (5.1 on average) were 15% off, and 95% had the right sign. So rev-vdW-DF2 missed our pass mark (0.5 eV and 15%). For 3 that burn two precursors' ligands, the mean absolute error was 5.53 eV (8.9% of the mean size) in rev-vdW-DF2, 4.46 (7.1%) in r²SCAN+rVV10, 5.67 (9.1%) in optB88-vdW and 4.88 (7.8%) in RPBE. So rev-vdW-DF2 missed our pass mark (the same).", "Against 15 barriers of small molecules on Ru, Rh, Ir and NiAl, derived from measurements (three are those of functionals that match molecular beams, one of them RPBE), the mean absolute error was 0.41 eV (46% of the mean size) in rev-vdW-DF2, 0.50 (55%) in r²SCAN+rVV10, 0.35 (39%) in optB88-vdW and 0.16 (18%) in RPBE. On average rev-vdW-DF2 put the 7 from the gas 0.56 eV (77%) too low, the 5 splittings on the surface 0.29 eV (31%) too low and the 3 recombinations 0.28 eV (22%) too high. In rev-vdW-DF2, 29 differences between them of over 0.2 eV (0.87 on average) were 58% off, and 86% had the right sign. So rev-vdW-DF2 missed our pass mark (0.2 eV and 25%, with differences under 50% off and 85% right in sign). RPBE met it. Trends between faces are barely tested. No measured case had a halogen, a precursor or a large ligand, or was on Mo or a silicide.", "Against 9 binding energies of H, O and small molecules on Ru, Rh and Ir, derived from measurements, the mean absolute error was 0.33 eV (29% of the mean size) in rev-vdW-DF2, 0.49 (43%) in r²SCAN+rVV10, 0.33 (29%) in optB88-vdW and 0.29 (25%) in RPBE. In rev-vdW-DF2, all of them were too strong. RPBE's error is mostly that of NH₃ and two alkanes, which it binds too weakly or not at all. In rev-vdW-DF2, 7 differences between them of over 0.2 eV (0.61 on average) were 25% off, and 100% had the right sign. So rev-vdW-DF2 missed our pass mark (0.2 eV and 25%, with differences under 50% off and 85% right in sign). Trends between faces are barely tested. No measured case had a halogen, a precursor or a large ligand, or was on Mo or a compound."], "this_network": {"fragments": 53, "steps": {"with a saddle": 65, "with no saddle on their lowest proposed path": 4, "with an estimated top": 5, "dropped, since a fragment of theirs falls apart by itself": 1}, "layers": 10}, "how_steps_are_given": "Each functional's list is the reaction energy and the barrier (electronic, in eV), and log10 of the rate constant per second at 200, 300 and 400 °C. All are for the bare face, and count from reactants that lie apart, so crowding changes them. A rate is the constant times each reactant's coverage, and a landing's is for one site at its dose's pressure. The bonds and the prefactor are rev-vdW-DF2's, and the prefactor goes with the electronic barrier at 300 °C. The lists of fastest steps rank only scissions, chosen transfers and desorption, and not additions or most other reverse steps, which may be faster.", "cycle": {"simulation": "rev-vdW-DF2's at 75 °C", "outcome": "growth, off the film's composition, with solid TiH2 favoured; the deposit rises steeply with a longer dose of Al(CH3CH(CH2)CH3)3, to several layers", "its last cycle's balance for each Ti atom, to two figures, without traces but with side reactions, which an endless supply of gas can make huge": "5.4 Al(CH3CH(CH2)CH3)3(g) + TiI4(g) → 0.43 TiAl2(s) + 0.56 TiAl(s) + 4 Al(CH3CH(CH2)CH3)2I(g) + 8.3 CH3C(CH2)CH3(g) + 4.2 H2(g)", "route": "One closed route along that cycle's net flows, for one unit of TiAl. Others run beside it, so its net reaction needn't be the balance.", "net": {"reaction": "5 Al(CH3CH(CH2)CH3)3(g) + TiI4(g) → TiAl(s) + 4 Al(CH3CH(CH2)CH3)2I(g) + 7 CH3C(CH2)CH3(g) + 7/2 H2(g)", "electronic energy, and free energy at 200, 300 and 400 °C with each gas at 1 bar, in eV": {"rev-vdW-DF2": [4.12, -3.05, -4.34, -5.63], "r²SCAN+rVV10": [4.74, -2.43, -3.72, -5.01], "optB88-vdW": [4.44, -2.73, -4.02, -5.31], "RPBE": [2.4, -4.77, -6.06, -7.35]}, "agreement": "The functionals agree on the sign at 300 °C, where they differ by up to 2.34 eV, or 52% of its mean size.", "by_other_methods": {"about": "Enthalpy at 298 K, partly from measurement. The gases and the solid's free atoms are in each method, in Gaussians, with rev-vdW-DF2's vibrations. The atoms condense by their elements' measured enthalpies of sublimation (CRC Handbook, 2000), and a compound forms from its elements in rev-vdW-DF2. It has no spin–orbit coupling, whose lowering of a heavy atom would put deposition further downhill. No rate or simulation uses it. Against the tabulated enthalpies of 12 reductions of gaseous halides and oxides by H₂, the mean absolute error was 0.46 eV (20% of the mean size) in ωB97M-V, 0.55 (23%) in ωB97M(2) and 0.35 (15%) in CCSD(T). So ωB97M-V missed our pass mark (0.5 eV and 15%). On the 26 reactions by which the slabs' methods were checked, the mean absolute error was 0.72 eV (21% of the mean size) in ωB97M-V, 0.85 (25%) in ωB97M(2) and 0.32 (9.4%) in CCSD(T). On the 3 that burn ligands, the mean absolute error was 1.68 eV (2.7% of the mean size) in ωB97M-V, 1.68 (2.7%) in ωB97M(2) and 0.32 (2.1%) in CCSD(T) (on the 1 that gave a value). No scored case had Rh or Ir.", "enthalpy_at_25_°C_eV": {"CCSD(T)": 3.05, "ωB97M-V": 2.61, "ωB97M(2)": 3.51}}}, "doses": [{"dose": "TiI4", "sum": "TiAl2(s) + 4 Al(CH3CH(CH2)CH3)* + TiI4(g) → 2 TiAl(s) + 4 Al(CH3CH(CH2)CH3)I*", "steps": [{"step": "TiI4(g) → TiI4*", "rev-vdW-DF2": [-2.44, 0.0, 3.5, 3.5, 3.5], "r²SCAN+rVV10": [-2.67, 0.0, 3.5, 3.5, 3.5], "optB88-vdW": [-2.42, 0.0, 3.5, 3.5, 3.5], "RPBE": [-1.05, 0.0, 3.5, 3.5, 3.5]}, {"step": "TiI4* → TiI3* + I*", "rev-vdW-DF2": [-0.1, 0.09, 11.6, 11.8, 11.9], "r²SCAN+rVV10": [-0.06, 0.04, 12.2, 12.2, 12.3], "optB88-vdW": [-0.08, 0.08, 11.7, 11.9, 12.0], "RPBE": [-0.22, 0.05, 12.1, 12.1, 12.2], "bonds_at_the_saddle": "Ti–I 3.66 Å", "log10_prefactor": 12.6}, {"step": "TiI3* → TiI2* + I*", "rev-vdW-DF2": [0.16, 0.33, 8.6, 9.2, 9.7], "r²SCAN+rVV10": [0.1, 0.3, 8.9, 9.5, 9.9], "optB88-vdW": [0.13, 0.27, 9.2, 9.7, 10.1], "RPBE": [0.01, 0.21, 9.9, 10.3, 10.6], "bonds_at_the_saddle": "Ti–I 4.68 Å", "log10_prefactor": 12.2}, {"step": "TiI2* → TiI* + I*", "rev-vdW-DF2": [0.56, 0.68, 5.0, 6.2, 7.1], "r²SCAN+rVV10": [0.5, 0.68, 4.9, 6.2, 7.1], "optB88-vdW": [0.55, 0.65, 5.3, 6.5, 7.3], "RPBE": [0.33, 0.6, 5.9, 7.0, 7.8], "bonds_at_the_saddle": "Ti–I 4.71 Å", "log10_prefactor": 12.2}, {"step": "TiAl2(s) → TiAl(s) + Al*", "reaction_energy_eV": {"rev-vdW-DF2": 0.52, "r²SCAN+rVV10": 0.6, "optB88-vdW": 0.49, "RPBE": 0.5}}, {"step": "TiI* → Ti* + I*", "rev-vdW-DF2": [0.76, 0.85, 3.4, 4.9, 6.0], "r²SCAN+rVV10": [0.86, 0.98, 2.0, 3.8, 5.0], "optB88-vdW": [0.76, 0.83, 3.5, 5.1, 6.1], "RPBE": [0.89, 0.95, 2.2, 4.0, 5.2], "bonds_at_the_saddle": "Ti–I 4.96 Å", "log10_prefactor": 12.4}, {"step": "Al(CH3CH(CH2)CH3)* + I* → Al(CH3CH(CH2)CH3)I*", "times": "4", "rev-vdW-DF2": [-0.13, 0.0, 12.3, 12.3, 12.2], "r²SCAN+rVV10": [-0.11, 0.0, 12.1, 12.1, 12.1], "optB88-vdW": [-0.14, 0.0, 12.4, 12.4, 12.3], "RPBE": [-0.04, 0.06, 11.3, 11.4, 11.5], "bonds_at_the_saddle": "Al–I 3.21 Å", "log10_prefactor": 12.3}, {"step": "Ti* → Ti(s)", "reaction_energy_eV": {"rev-vdW-DF2": -0.8, "r²SCAN+rVV10": -0.58, "optB88-vdW": -0.79, "RPBE": -0.67}}, {"step": "1/3 Ti(s) + Al* → 1/3 Al3Ti(s)", "times": "3", "reaction_energy_eV": {"rev-vdW-DF2": -0.56, "r²SCAN+rVV10": -0.66, "optB88-vdW": -0.54, "RPBE": -0.55}}, {"step": "1/2 Al3Ti(s) → 1/2 TiAl(s) + Al*", "times": "2", "reaction_energy_eV": {"rev-vdW-DF2": 0.42, "r²SCAN+rVV10": 0.49, "optB88-vdW": 0.39, "RPBE": 0.41}}]}, {"dose": "Al(CH3CH(CH2)CH3)3", "sum": "TiAl(s) + 5 Al(CH3CH(CH2)CH3)3(g) + 4 Al(CH3CH(CH2)CH3)I* → TiAl2(s) + 4 Al(CH3CH(CH2)CH3)2I(g) + 4 Al(CH3CH(CH2)CH3)* + 7 CH3C(CH2)CH3(g) + 7/2 H2(g)", "steps": [{"step": "Al(CH3CH(CH2)CH3)3(g) → Al(CH3CH(CH2)CH3)3*", "times": "5", "rev-vdW-DF2": [-1.11, 0.0, 4.8, 4.7, 4.7], "r²SCAN+rVV10": [-1.15, 0.0, 4.8, 4.7, 4.7], "optB88-vdW": [-1.21, 0.0, 4.8, 4.7, 4.7], "RPBE": [0.59, 0.59, -8.4, -7.1, -6.1]}, {"step": "Al(CH3CH(CH2)CH3)3* → Al(CH3CH(CH2)CH3)2* + CH3CH(CH2)CH3*", "times": "5", "rev-vdW-DF2": [-0.36, 0.05, 12.3, 12.4, 12.4], "r²SCAN+rVV10": [-0.34, 0.06, 12.2, 12.3, 12.3], "optB88-vdW": [-0.33, 0.07, 12.0, 12.2, 12.2], "RPBE": [-0.72, 0.08, 11.9, 12.0, 12.1], "bonds_at_the_saddle": "Al–C 2.59 Å", "log10_prefactor": 12.8}, {"step": "Al(CH3CH(CH2)CH3)2* → Al(CH3CH(CH2)CH3)* + CH3CH(CH2)CH3*", "times": "5", "note": "Its lowest proposed path had no saddle. Any further barrier is the height of a pose on that path over the lowest one.", "rev-vdW-DF2": [-0.01, 0.01, 12.7, 12.7, 12.8], "r²SCAN+rVV10": [0.01, 0.01, 12.9, 13.0, 13.0], "optB88-vdW": [0.02, 0.04, 12.4, 12.5, 12.6], "RPBE": [-0.1, 0.22, 10.4, 10.8, 11.2], "log10_prefactor": 12.8}, {"step": "Al(CH3CH(CH2)CH3)I* → AlI* + CH3CH(CH2)CH3*", "rev-vdW-DF2": [0.5, 0.5, 7.1, 8.0, 8.7], "r²SCAN+rVV10": [0.55, 0.55, 6.9, 7.8, 8.5], "optB88-vdW": [0.49, 0.49, 7.1, 8.0, 8.6], "RPBE": [0.36, 0.55, 6.4, 7.4, 8.2], "bonds_at_the_saddle": "Al–C 2.73 Å", "log10_prefactor": 12.4}, {"step": "CH3CH(CH2)CH3* → CH3C(CH2)CH3* + H*", "times": "7", "rev-vdW-DF2": [0.34, 1.0, 3.8, 5.4, 6.6], "r²SCAN+rVV10": [0.34, 1.04, 3.3, 5.0, 6.3], "optB88-vdW": [0.37, 0.99, 3.9, 5.5, 6.7], "RPBE": [0.5, 1.07, 3.0, 4.8, 6.0], "bonds_at_the_saddle": "C–H 1.97 Å", "log10_prefactor": 14.2}, {"step": "CH3C(CH2)CH3* → CH3C(CH2)CH3(g)", "times": "7", "rev-vdW-DF2": [0.53, 0.53, 10.8, 11.6, 12.1], "r²SCAN+rVV10": [0.56, 0.56, 10.5, 11.3, 11.9], "optB88-vdW": [0.58, 0.58, 10.3, 11.1, 11.8], "RPBE": [-0.11, 0.0, 13.0, 13.1, 13.1], "log10_prefactor": 16.2}, {"step": "AlI* → Al* + I*", "rev-vdW-DF2": [0.14, 0.52, 7.0, 7.9, 8.6], "r²SCAN+rVV10": [0.19, 0.62, 5.8, 7.0, 7.8], "optB88-vdW": [0.15, 0.52, 6.9, 7.9, 8.5], "RPBE": [0.2, 0.57, 6.4, 7.5, 8.2], "bonds_at_the_saddle": "Al–I 3.02 Å", "log10_prefactor": 12.5}, {"step": "Al(CH3CH(CH2)CH3)* + I* → Al(CH3CH(CH2)CH3)I*", "values": "as above"}, {"step": "Al(CH3CH(CH2)CH3)I* + CH3CH(CH2)CH3* → Al(CH3CH(CH2)CH3)2I*", "times": "4", "note": "Its lowest proposed path had no saddle. Any further barrier is the height of a pose on that path over the lowest one.", "rev-vdW-DF2": [0.29, 0.29, 8.8, 9.5, 10.0], "r²SCAN+rVV10": [0.2, 0.2, 9.7, 10.2, 10.5], "optB88-vdW": [0.3, 0.3, 8.8, 9.4, 9.9], "RPBE": [0.5, 0.51, 6.2, 7.2, 7.9], "log10_prefactor": 12.0}, {"step": "Al(CH3CH(CH2)CH3)2I* → Al(CH3CH(CH2)CH3)2I(g)", "times": "4", "rev-vdW-DF2": [1.48, 1.48, 3.8, 6.4, 8.2], "r²SCAN+rVV10": [1.59, 1.59, 2.6, 5.4, 7.4], "optB88-vdW": [1.5, 1.5, 3.6, 6.2, 8.1], "RPBE": [0.03, 0.03, 13.0, 13.1, 13.1], "log10_prefactor": 19.4}, {"step": "2 H* → H2*", "times": "7/2", "note": "Its top is the highest of several saddles.", "rev-vdW-DF2": [0.25, 0.7, 6.2, 7.6, 8.6], "r²SCAN+rVV10": [0.32, 0.78, 5.4, 7.0, 8.1], "optB88-vdW": [0.21, 0.68, 6.4, 7.8, 8.8], "RPBE": [-0.02, 0.54, 7.9, 9.1, 9.9], "bonds_at_the_saddle": "H–H 0.78 Å", "log10_prefactor": 13.8}, {"step": "H2* → H2(g)", "times": "7/2", "rev-vdW-DF2": [0.05, 0.05, 11.3, 11.2, 11.1], "r²SCAN+rVV10": [0.05, 0.05, 11.3, 11.2, 11.2], "optB88-vdW": [0.06, 0.06, 11.1, 11.1, 11.0], "RPBE": [-0.01, 0.0, 11.9, 11.8, 11.6], "log10_prefactor": 11.7}, {"step": "TiAl(s) + Al* → TiAl2(s)", "reaction_energy_eV": {"rev-vdW-DF2": -0.52, "r²SCAN+rVV10": -0.6, "optB88-vdW": -0.49, "RPBE": -0.5}}]}]}, "competing_reactions": {"fastest_steps_of_each_reactant_and_ligand": {"TiI4*": [{"step": "TiI4* → TiI3* + I*", "values": "as above"}, {"step": "Al(CH3CH(CH2)CH3)3* + TiI4* → Al(CH3CH(CH2)CH3)3I* + TiI3*", "rev-vdW-DF2": [0.02, 0.26, 10.2, 10.7, 11.0], "r²SCAN+rVV10": [0.13, 0.29, 9.9, 10.4, 10.8], "optB88-vdW": [-0.07, 0.09, 12.1, 12.3, 12.4], "RPBE": [-0.41, 0.08, 12.2, 12.3, 12.4], "bonds_at_the_saddle": "Ti–I 3.54 Å, Al–I 3.14 Å", "log10_prefactor": 13.0}, {"step": "TiI4* + Al* → TiI3* + AlI*", "rev-vdW-DF2": [-0.24, 0.29, 9.8, 10.3, 10.7], "r²SCAN+rVV10": [-0.25, 0.36, 9.0, 9.7, 10.2], "optB88-vdW": [-0.23, 0.28, 9.9, 10.4, 10.8], "RPBE": [-0.42, 0.29, 9.7, 10.3, 10.7], "bonds_at_the_saddle": "Ti–I 4.49 Å, I–Al 3.20 Å", "log10_prefactor": 12.9}, {"step": "TiI4* → TiI4(g)", "rev-vdW-DF2": [2.44, 2.44, -7.6, -3.3, -0.3], "r²SCAN+rVV10": [2.67, 2.67, -10.1, -5.3, -2.0], "optB88-vdW": [2.42, 2.42, -7.4, -3.1, -0.1], "RPBE": [1.05, 1.05, 7.1, 8.9, 10.1], "log10_prefactor": 18.1}], "Al(CH3CH(CH2)CH3)3*": [{"step": "Al(CH3CH(CH2)CH3)3* → Al(CH3CH(CH2)CH3)2* + CH3CH(CH2)CH3*", "values": "as above"}, {"step": "Al(CH3CH(CH2)CH3)3* + TiI4* → Al(CH3CH(CH2)CH3)3I* + TiI3*", "values": "as above"}, {"step": "Al(CH3CH(CH2)CH3)3* → Al(CH3CH(CH2)CH3)3(g)", "rev-vdW-DF2": [1.11, 1.11, 8.0, 9.9, 11.2], "r²SCAN+rVV10": [1.15, 1.15, 7.6, 9.6, 10.9], "optB88-vdW": [1.21, 1.21, 7.0, 9.1, 10.5], "RPBE": [-0.59, 0.0, 13.0, 13.1, 13.1], "log10_prefactor": 19.7}], "CH3CH(CH2)CH3*": [{"step": "CH3CH(CH2)CH3* → CH3C(CH2)CH3* + H*", "values": "as above"}]}, "the_precursor_alone": {"about": "One dose and purge of the precursor on the clean face at 400 °C, in rev-vdW-DF2's simulation.", "gases_given_off_less_taken_up_per_nm2": {"TiI3(g)": 46, "TiI4(g)": -43, "AlI3(g)": 10, "AlI(g)": 0.3}, "left_on_each_nm2": {"I*": 1.8, "TiI3*": 0.4, "AlI2*": 0.39, "TiI2*": 0.23}, "one_of_its_routes": "1/12 Al3Ti(s) + TiI4(g) → 1/4 AlI3(g) + 13/12 TiI3(g)", "steps": [{"step": "TiI4(g) → TiI4*", "values": "as above"}, {"step": "TiI4* → TiI3* + I*", "values": "as above"}, {"step": "TiI3* → TiI3(g)", "times": "13/12", "rev-vdW-DF2": [3.04, 3.04, -13.8, -8.3, -4.5], "r²SCAN+rVV10": [3.02, 3.02, -13.5, -8.1, -4.3], "optB88-vdW": [2.97, 2.97, -13.0, -7.7, -3.9], "RPBE": [1.77, 1.77, -0.2, 2.9, 5.0], "log10_prefactor": 18.5}, {"step": "1/3 Al3Ti(s) → 1/3 Ti(s) + Al*", "times": "1/4", "reaction_energy_eV": {"rev-vdW-DF2": 0.56, "r²SCAN+rVV10": 0.66, "optB88-vdW": 0.54, "RPBE": 0.55}}, {"step": "Ti(s) → Ti*", "times": "1/12", "reaction_energy_eV": {"rev-vdW-DF2": 0.8, "r²SCAN+rVV10": 0.58, "optB88-vdW": 0.79, "RPBE": 0.67}}, {"step": "Al* + I* → AlI*", "times": "1/4", "rev-vdW-DF2": [-0.14, 0.38, 8.3, 9.0, 9.5], "r²SCAN+rVV10": [-0.19, 0.43, 7.7, 8.5, 9.1], "optB88-vdW": [-0.15, 0.38, 8.3, 9.0, 9.5], "RPBE": [-0.2, 0.37, 8.4, 9.0, 9.5], "bonds_at_the_saddle": "Al–I 3.02 Å", "log10_prefactor": 12.3}, {"step": "AlI* + I* → AlI2*", "times": "1/4", "rev-vdW-DF2": [-0.3, 0.0, 12.8, 12.7, 12.6], "r²SCAN+rVV10": [-0.29, 0.0, 12.5, 12.5, 12.5], "optB88-vdW": [-0.29, 0.0, 12.7, 12.6, 12.6], "RPBE": [-0.2, 0.04, 11.9, 11.9, 12.0], "bonds_at_the_saddle": "Al–I 3.38 Å", "log10_prefactor": 12.7}, {"step": "AlI2* + I* → AlI3*", "times": "1/4", "rev-vdW-DF2": [0.03, 0.03, 11.8, 11.9, 12.0], "r²SCAN+rVV10": [0.06, 0.07, 11.5, 11.6, 11.7], "optB88-vdW": [0.04, 0.05, 11.7, 11.8, 11.9], "RPBE": [0.14, 0.15, 10.6, 10.9, 11.1], "bonds_at_the_saddle": "Al–I 3.01 Å", "log10_prefactor": 12.2}, {"step": "AlI3* → AlI3(g)", "times": "1/4", "rev-vdW-DF2": [2.43, 2.43, -8.1, -3.8, -0.8], "r²SCAN+rVV10": [2.47, 2.47, -8.6, -4.2, -1.1], "optB88-vdW": [2.38, 2.38, -7.5, -3.3, -0.4], "RPBE": [1.36, 1.36, 3.3, 5.7, 7.3], "log10_prefactor": 17.6}, {"step": "Ti* + I* → TiI*", "times": "1/12", "rev-vdW-DF2": [-0.76, 0.09, 11.2, 11.4, 11.5], "r²SCAN+rVV10": [-0.86, 0.12, 10.9, 11.1, 11.3], "optB88-vdW": [-0.76, 0.07, 11.5, 11.6, 11.7], "RPBE": [-0.89, 0.06, 11.5, 11.6, 11.7], "bonds_at_the_saddle": "Ti–I 4.96 Å", "log10_prefactor": 12.2}, {"step": "TiI* + I* → TiI2*", "times": "1/12", "rev-vdW-DF2": [-0.56, 0.12, 11.0, 11.2, 11.4], "r²SCAN+rVV10": [-0.5, 0.18, 10.3, 10.7, 10.9], "optB88-vdW": [-0.55, 0.1, 11.3, 11.4, 11.6], "RPBE": [-0.33, 0.27, 9.5, 10.0, 10.3], "bonds_at_the_saddle": "Ti–I 4.71 Å", "log10_prefactor": 12.3}, {"step": "TiI2* + I* → TiI3*", "times": "1/12", "rev-vdW-DF2": [-0.16, 0.17, 10.3, 10.6, 10.9], "r²SCAN+rVV10": [-0.1, 0.2, 10.0, 10.4, 10.6], "optB88-vdW": [-0.13, 0.14, 10.6, 10.9, 11.1], "RPBE": [-0.01, 0.21, 9.9, 10.3, 10.6], "bonds_at_the_saddle": "Ti–I 4.68 Å", "log10_prefactor": 12.1}]}, "by_thermodynamics": {"about": "Each reactant's most favourable overall reaction by itself or with the film, whatever its rate, among the calculated solids and this network's gases, by rev-vdW-DF2's free energy at 300 °C.", "TiI4": "none", "Al(CH3CH(CH2)CH3)3": {"reaction": "12 Al3Ti(s) + Al(CH3CH(CH2)CH3)3(g) → 12 TiC(s) + 37 Al(s) + 27/2 H2(g)", "electronic energy, and free energy at 200, 300 and 400 °C with each gas at 1 bar, in eV": {"rev-vdW-DF2": [0.99, -9.72, -11.3, -12.9], "r²SCAN+rVV10": [1.78, -8.93, -10.51, -12.11], "optB88-vdW": [0.88, -9.83, -11.41, -13.01], "RPBE": [5.29, -5.42, -7.0, -8.6]}, "agreement": "The functionals agree on the sign at 300 °C, where they differ by up to 4.41 eV, or 44% of its mean size."}}, "decomposition_in_the_gas": {"method": "Single points in Gaussian bases in our DFT code, on PBE0-D3(BJ) structures, for the single steps that a search with the learned potential OrbMol-v2 found likeliest. Saddles have transition-state theory's rates, and bonds that break without one a ceiling, from rejoining at every collision. The rates are for 10 Pa of the vapour in 100 Pa of N2, and are forward ones alone, so less is lost where the products rejoin. Surfaces, chains and routes of several steps aren't counted, and can be far faster. Against 5 measured rates of silanes' and aluminium alkyls' eliminations at high pressure, the rates were off by a mean factor of 18.1 in ωB97M-V, 19.8 in PBE0-D3(BJ) and 86.0 in r²SCAN-D4. As free-energy barriers, in ωB97M-V, 8 differences between them of over 0.2 eV (0.68 on average) were 29% off, and 100% had the right sign. So ωB97M-V missed our pass mark (tenfold, with differences under 50% off and 85% right in sign). No transition metal's rate was checked, nor the slowing at low pressure. These rates aren't in the simulation.", "TiI4": {"fastest_at_400_°C": "TiI4 → TiI3 + I", "doubts": ["Some of these results are doubtful; see the notes after them."], "log10 of a ceiling on the calculated channels' forward rate per second at 200, 300 and 400 °C": {"ωB97M-V": [-5.8, -2.7, -0.6], "PBE0-D3(BJ)": [-9.5, -5.7, -3.1], "r²SCAN-D4": [-12.3, -7.9, -4.9], "ωB97M(2)": [-12.8, -8.3, -5.2], "CCSD(T)": [-11.4, -7.2, -4.3]}, "notes_on_the_results": {"doubts": ["ωB97M-V's energy of TiI4 → TiI3 + I is 59 kJ/mol below CCSD(T)'s 280 (both electronic), so the main value is unsure."]}}, "Al(CH3CH(CH2)CH3)3": {"fastest_at_400_°C": "Al(CH3CH(CH2)CH3)3 → AlH(CH3CH(CH2)CH3)2 + CH3C(CH2)CH3", "doubts": ["Some of these results are doubtful; see the notes after them."], "log10 of the calculated channels' forward rate per second at 200, 300 and 400 °C": {"ωB97M-V": [1.4, 3.6, 5.1], "PBE0-D3(BJ)": [2.2, 4.3, 5.7], "r²SCAN-D4": [3.6, 5.4, 6.4], "ωB97M(2)": [1.1, 3.3, 4.9], "CCSD(T)": [1.1, 3.3, 4.9]}, "notes_on_the_results": {"doubts": ["This molecule is one of the check's. At 140 °C and high pressure, ωB97M-V's rate for single molecules is 280 times too fast."]}}}}, "simulated_growth": {"about": "Simulated every 25 °C. Growth is the metal's atoms a nm² in the last cycle, and counts from 0.15. It's unlimited, as in chemical vapour deposition, if it's over 30 or if a dose of the precursor by itself still deposits over a quarter as much after 200 to 1,900 s of it, on the shared steps, which lack any traps or routes that this cycle's add. That deposit may then still be changing, by tenfold or more. What one reactant deposits otherwise is named at about that share, and etching is a net loss of the metal. Such rates assume an endless supply of gas. Self-limited growth needn't be saturated, since the cycle may clear the residues that stop a reactant by itself. A window is where growth is self-limited, the metal's share of the deposit is within 9 at.% of the film's, the precursor doesn't go on depositing with its residues, and no foreign solid is named. One is named only if it's favoured at the end of every dose (in unlimited growth, of the precursor's), among the elements and the incomplete set of compounds, nearly all binary, that were calculated. The face also has to hold over one atom a nm² of each of its foreign elements, even if only in whole ligands, so a solid may be favoured within a window too. Of several, the one that gains most for each of its atoms is named, though another may be more stable. Where the cycles swing, and no solid passes that test in all of them, one that passes it in over half of them is named. Wherever growth passed those tests as self-limited, up to five cycles were also run with the precursor's dose 100 times as long, and likewise with that of any co-reactant with Al or Zn. The precursor's part of a deposit is its metal, and that co-reactant's is all the rest. Unless that part was then under 4.5 atoms a nm², or under 7.5 times the usual growth, whole runs followed with the dose 10 and 100 times as long, and one that swings gives its mean. A rise from one length to the next is steep if each usual dose's length adds over 0.15 atoms a nm², and over a quarter of the usual growth. Growth doesn't count as self-limited where that part passes 45 atoms a nm² (80 for the precursor on a metal, with a co-reactant of Si or B, or with one of Al or Zn where the precursor alone deposits under 0.15) with or after a steep rise, even if it then levels off. Where the hundredfold dose gave under 45, but over 13.5 and over 22.5 times the usual growth, a dose 1,000 times as long was run too, which counts only if its own rise is steep. All those runs start from the clean face, which a longer dose can poison sooner, so a rise can be missed. The amounts are given up to 400 °C, and not for the further runs. All four functionals put every checked deposition from a halide, a carbonyl or RuO4 too far uphill, by about half of its enthalpy's mean size, so a lack of growth, or etching, may be false even where they agree.", "doubt": "TiI3 (which is assumed to be as volatile as TiBr3) leaves as fast as its vapour pressure in the model allows at 200 to 275 °C in r²SCAN+rVV10; 200 to 225 °C in optB88-vdW. That rate is an upper bound, and the pressure can be several powers of ten off, so any etching, onset or end of growth there is unsure. Up to 400 °C the film is etched as TiI3 (which is assumed to be as volatile as TiBr3) in only some functionals (150 to 400 °C in RPBE), so that may be their error. Whether the film grows up to 400 °C in rev-vdW-DF2 is reversed if a metal atom can join or leave the film with one halogen, as at a kink. In rev-vdW-DF2 at 200 to 400 °C a dose converts or removes nearly all of the main solid in the one layer within reach, so with a deeper reach it might go on. Whether rev-vdW-DF2 has a window rests on which adsorbates are assumed to crowd each other.", "rev-vdW-DF2": {"outcomes": {"50 °C": "self-limited growth, off the film's composition, with solid TiH2 favoured", "75 °C": "growth, off the film's composition, with solid TiH2 favoured; the deposit rises steeply with a longer dose of Al(CH3CH(CH2)CH3)3, to several layers", "100 °C": "growth, off the film's composition; the co-reactant by itself, from the clean face, goes on depositing its own metal", "125 to 175 °C": "the cycles deposit an excess of the co-reactant's metal, off the film's composition; the co-reactant by itself, from the clean face, goes on depositing its own metal", "200 to 425 °C": "the cycles deposit an excess of the co-reactant's metal, off the film's composition; a dose converts or removes nearly all of the main solid within reach, so the amounts may depend on that assumed depth; the co-reactant by itself, from the clean face, goes on depositing its own metal", "450 to 525 °C": "the cycles deposit an excess of the co-reactant's metal; a dose converts or removes nearly all of the main solid within reach, so the amounts may depend on that assumed depth; the co-reactant by itself, from the clean face, goes on depositing its own metal", "550 °C": "the cycles deposit an excess of the co-reactant's metal; the co-reactant by itself, from the clean face, goes on depositing its own metal", "575 to 600 °C": "the cycles deposit an excess of the co-reactant's metal; a dose converts or removes nearly all of the main solid within reach, so the amounts may depend on that assumed depth; the co-reactant by itself, from the clean face, goes on depositing its own metal", "625 to 650 °C": "the cycles deposit an excess of the co-reactant's metal; the co-reactant by itself, from the clean face, goes on depositing its own metal"}, "°C": [100, 150, 200, 250, 300, 350, 400], "Ti in a cycle": [2.8, 3.4, 7.1, 8.8, 10, 9.0, 3.7], "Al in a cycle": [15, 180, 960, 4600, 18000, 48000, 100000], "Ti from the precursor alone": [0, 0, -0.011, -0.039, "etches all within reach", "etches all within reach", "etches all within reach"], "atoms from Al(CH3CH(CH2)CH3)3 alone, in one dose after a long exposure of the clean face": [1.0, 46, 700, 4500, 18000, 48000, 100000], "atoms a nm² in a cycle with longer doses of Al(CH3CH(CH2)CH3)3": {"75 °C": {"times as long": [1, 10, 100], "Ti": [0.94, 2.1, 3.1], "Al": [1.4, 43, 620]}}}, "r²SCAN+rVV10": {"outcomes": {"50 to 75 °C": "no growth of Al3Ti, with solid TiH2 favoured", "100 °C": "growth, off the film's composition, with solid TiH2 favoured; the deposit rises steeply with a longer dose of Al(CH3CH(CH2)CH3)3, to several layers", "125 °C": "growth; a dose converts or removes nearly all of the main solid within reach, so the amounts may depend on that assumed depth; the deposit rises steeply with a longer dose of Al(CH3CH(CH2)CH3)3, to several layers", "150 °C": "growth, off the film's composition; the deposit rises steeply with a longer dose of Al(CH3CH(CH2)CH3)3, to several layers", "175 to 325 °C": "the cycles deposit an excess of the co-reactant's metal, off the film's composition; a dose converts or removes nearly all of the main solid within reach, so the amounts may depend on that assumed depth; the co-reactant by itself, from the clean face, goes on depositing its own metal", "350 to 600 °C": "the cycles deposit an excess of the co-reactant's metal; a dose converts or removes nearly all of the main solid within reach, so the amounts may depend on that assumed depth; the co-reactant by itself, from the clean face, goes on depositing its own metal", "625 to 650 °C": "the cycles deposit an excess of the co-reactant's metal; the co-reactant by itself, from the clean face, goes on depositing its own metal"}, "°C": [100, 150, 200, 250, 300, 350, 400], "Ti in a cycle": [0.95, 3.6, 6.6, 7.0, 1.8, 0, 0], "Al in a cycle": [0.87, 24, 230, 380, 2100, 9600, 27000], "Ti from the precursor alone": [0, -0.013, -0.022, "etches all within reach", "etches all within reach", "etches all within reach", "etches all within reach"], "atoms from Al(CH3CH(CH2)CH3)3 alone, in one dose after a long exposure of the clean face": [0, 0.48, 16, 250, 2000, 9600, 27000], "atoms a nm² in a cycle with longer doses of Al(CH3CH(CH2)CH3)3": {"100 °C": {"times as long": [1, 10, 100], "Ti": [0.95, 3.1, 3.9], "Al": [0.87, 17, 190]}, "125 °C": {"times as long": [1, 10, 100], "Ti": [2.9, 3.7, 4.0], "Al": [9.3, 110, 600]}, "150 °C": {"times as long": [1, 10, 100], "Ti": [3.6, 4.1, 4.2], "Al": [24, 410, 600]}}, "at_75_°C_where_the_cycles_give_no_growth": {"left_on_each_nm2": {"TiI2*": 3.0, "Al(CH3CH(CH2)CH3)*": 1.1, "Al(CH3CH(CH2)CH3)2*": 0.24, "TiI*": 0.071}, "most_limiting_step": "CH3CH(CH2)CH3* → CH3C(CH2)CH3* + H*, in the dose and purge of Al(CH3CH(CH2)CH3)3. Its barrier on the bare face is 1.04 eV. Made ten times faster both ways, it raises the growth a few cycles later from 0.11 to 0.49, the most of 10 tried that pile up no residue. Over the last 20 of 200 more cycles the mean growth is 0.49 with that haste, and 0.11 without."}}, "optB88-vdW": {"outcomes": {"50 °C": "self-limited growth, off the film's composition, with solid TiH2 favoured", "75 °C": "growth, with solid TiH2 favoured; a dose converts or removes nearly all of the main solid within reach, so the amounts may depend on that assumed depth; the deposit rises steeply with a longer dose of Al(CH3CH(CH2)CH3)3, to several layers", "100 °C": "growth, off the film's composition; a dose converts or removes nearly all of the main solid within reach, so the amounts may depend on that assumed depth; the deposit rises steeply with a longer dose of Al(CH3CH(CH2)CH3)3, to several layers", "125 to 150 °C": "the cycles deposit an excess of the co-reactant's metal, off the film's composition; the co-reactant by itself, from the clean face, goes on depositing its own metal", "175 to 400 °C": "the cycles deposit an excess of the co-reactant's metal, off the film's composition; a dose converts or removes nearly all of the main solid within reach, so the amounts may depend on that assumed depth; the co-reactant by itself, from the clean face, goes on depositing its own metal", "425 to 650 °C": "the cycles deposit an excess of the co-reactant's metal; a dose converts or removes nearly all of the main solid within reach, so the amounts may depend on that assumed depth; the co-reactant by itself, from the clean face, goes on depositing its own metal"}, "°C": [100, 150, 200, 250, 300, 350, 400], "Ti in a cycle": [3.0, 4.1, 8.8, 11, 12, 8.2, 0.24], "Al in a cycle": [25, 350, 1000, 5200, 23000, 70000, 150000], "Ti from the precursor alone": [0, 0, -0.0059, "etches all within reach", "etches all within reach", "etches all within reach", "etches all within reach"], "atoms from Al(CH3CH(CH2)CH3)3 alone, in one dose after a long exposure of the clean face": [0.57, 28, 570, 5000, 23000, 70000, 150000], "atoms a nm² in a cycle with longer doses of Al(CH3CH(CH2)CH3)3": {"75 °C": {"times as long": [1, 10, 100], "Ti": [1.3, 3.0, 3.8], "Al": [3.2, 74, 910]}, "100 °C": {"times as long": [1, 10, 100], "Ti": [3.0, 3.5, 4.0], "Al": [25, 490, 2800]}}}, "RPBE": {"outcomes": {"50 to 125 °C": "no growth of Al3Ti", "150 to 175 °C": "etching", "200 to 650 °C": "etching; a dose converts or removes nearly all of the main solid within reach, so the amounts may depend on that assumed depth"}, "°C": [100, 150, 200, 250, 300, 350, 400], "Ti in a cycle": [-0.006, -0.15, -1.6, -3.8, -3.8, -3.8, -3.8], "Al in a cycle": [-0.022, -0.45, -4.7, -11, -11, -11, -11], "Ti from the precursor alone": [0.011, "etches all within reach", "etches all within reach", "etches all within reach", "etches all within reach", "etches all within reach", "etches all within reach"], "where_the_film_loses_almost_only_Al,_which_can't_last": "75 °C", "at_125_°C_where_the_cycles_give_no_growth": {"left_on_each_nm2": {"TiI2*": 0.81}}}, "rev-vdW-DF2, if every adsorbate crowds every other": {"50 to 75 °C": "no growth of Al3Ti", "100 °C": "self-limited growth, off the film's composition", "175 to 200 °C": "growth; the co-reactant by itself, from the clean face, goes on depositing its own metal", "225 °C": "growth, off the film's composition; the co-reactant by itself, from the clean face, goes on depositing its own metal", "250 to 425 °C": "the cycles deposit an excess of the co-reactant's metal, off the film's composition; a dose converts or removes nearly all of the main solid within reach, so the amounts may depend on that assumed depth; the co-reactant by itself, from the clean face, goes on depositing its own metal", "450 to 600 °C": "the cycles deposit an excess of the co-reactant's metal; a dose converts or removes nearly all of the main solid within reach, so the amounts may depend on that assumed depth; the co-reactant by itself, from the clean face, goes on depositing its own metal", "625 °C": "the cycles deposit an excess of the co-reactant's metal; the co-reactant by itself, from the clean face, goes on depositing its own metal", "650 °C": "the cycles deposit an excess of the co-reactant's metal; a dose converts or removes nearly all of the main solid within reach, so the amounts may depend on that assumed depth; the co-reactant by itself, from the clean face, goes on depositing its own metal"}, "rev-vdW-DF2, if a metal atom can join or leave the film with one halogen, as at a kink": {"50 to 75 °C": "self-limited growth, off the film's composition, with solid TiH2 favoured", "100 °C": "growth; the co-reactant by itself, from the clean face, goes on depositing its own metal", "125 °C": "growth; a dose converts or removes nearly all of the main solid within reach, so the amounts may depend on that assumed depth; the co-reactant by itself, from the clean face, goes on depositing its own metal", "150 to 425 °C": "the cycles deposit an excess of the co-reactant's metal, off the film's composition; a dose converts or removes nearly all of the main solid within reach, so the amounts may depend on that assumed depth; the co-reactant by itself, from the clean face, goes on depositing its own metal", "450 to 525 °C": "the cycles deposit an excess of the co-reactant's metal; a dose converts or removes nearly all of the main solid within reach, so the amounts may depend on that assumed depth; the co-reactant by itself, from the clean face, goes on depositing its own metal", "550 °C": "the cycles deposit an excess of the co-reactant's metal; the co-reactant by itself, from the clean face, goes on depositing its own metal", "575 to 600 °C": "the cycles deposit an excess of the co-reactant's metal; a dose converts or removes nearly all of the main solid within reach, so the amounts may depend on that assumed depth; the co-reactant by itself, from the clean face, goes on depositing its own metal", "625 to 650 °C": "the cycles deposit an excess of the co-reactant's metal; the co-reactant by itself, from the clean face, goes on depositing its own metal"}}, "one_simulated_cycle": {"about": "Cycle 95 of rev-vdW-DF2's simulation at 75 °C, on each nm². Only the largest amounts are given.", "doses": [{"dose": "TiI4", "gases_given_off_less_taken_up": {"TiI4(g)": -0.99, "Al(CH3CH(CH2)CH3)2I(g)": 0.51, "H2(g)": 0.0099}, "left_after_its_purge": {"TiI2*": 2.7, "Al(CH3CH(CH2)CH3)I*": 1.3, "Al(CH3CH(CH2)CH3)I2*": 0.51, "TiI3*": 0.3, "AlI2*": 0.18, "Al(CH3CH(CH2)CH3)*": 0.059}, "change_in_solids": {"TiAl(s)": 1.3, "TiAl2(s)": -0.52}}, {"dose": "Al(CH3CH(CH2)CH3)3", "gases_given_off_less_taken_up": {"CH3C(CH2)CH3(g)": 7.8, "Al(CH3CH(CH2)CH3)3(g)": -5.1, "H2(g)": 3.9, "Al(CH3CH(CH2)CH3)2I(g)": 3.2, "TiI4(g)": 0.049}, "left_after_its_purge": {"Al(CH3CH(CH2)CH3)*": 2.9, "TiI2*": 2.8}, "change_in_solids": {"TiAl2(s)": 0.93, "TiAl(s)": -0.77}}]}, "simulated_window_up_to_400_°C": {"rev-vdW-DF2": "none", "r²SCAN+rVV10": "none", "optB88-vdW": "none", "RPBE": "none", "agreement": "No functional has one.", "rev-vdW-DF2, if every adsorbate crowds every other": "125 to 150 °C", "rev-vdW-DF2, if a metal atom can join or leave the film with one halogen, as at a kink": "none", "self-limited growth, without the window's other conditions": {"rev-vdW-DF2": "50 °C", "r²SCAN+rVV10": "none", "optB88-vdW": "50 °C", "RPBE": "none"}}}